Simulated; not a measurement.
{"formula": "Pd3BiSe", "space_group": "Imma", "property": "electric field gradients and quadrupole couplings", "method": {"name": "r²SCAN", "program": "dft", "known_error": "In our tests on 74 crystals, 83 quadrupole couplings of various elements lay typically 10% from the measured ones, and within 25% four times in five, though small ones can be far off."}, "notes": ["The gradients are for atoms at rest. Vzz is the tensor's principal value of largest size. A coupling is the size of eQVzz/h, for the isotope's tabulated quadrupole moment Q (Stone, IAEA, INDC(NDS)-0833, 2021, and for Bi arXiv:2503.19488). A site's number counts its element's sites in the structure's order. The gradients are calculated with harder PAW data than usual, which can change the gradients at elements other than Bi by about a tenth.", "Spin–orbit coupling is left out, which can move the gradients at and beside Bi. In our tests it moved some heavy elements' by next to nothing, and Bi's in Bi₂Se₃ by over half."], "caution": "Some of these results are doubtful; see the notes after them.", "structure": {"cell": {"a": 5.918, "b": 8.333, "c": 7.948}, "sites": [["Pd", "4e", 0, 0.25, 0.2063], ["Pd", "8g", 0.25, 0.5365, 0.25], ["Bi", "4e", 0, 0.25, 0.5513], ["Se", "4a", 0, 0, 0]], "relaxed_in": "r²SCAN", "starting_structure": "a calculated one from the Alexandria database"}, "values": {"sites": {"Pd1": {"Vzz_1e21_V_per_m2": null}, "Pd2": {"Vzz_1e21_V_per_m2": null}, "Bi": {"Vzz_1e21_V_per_m2": -47.6, "asymmetry": 0.63, "Vzz_axis": "along c (towards a neighbouring Pd)", "isotope": "209Bi", "quadrupole_coupling_size_MHz": 486, "highest_NQR_line_MHz": 78.3}, "Se": {"Vzz_1e21_V_per_m2": 8.07, "asymmetry": 0.6}}}, "ground_state": {"method": "r²SCAN", "program": "dft", "energy_above_hull_meV_per_atom": 106, "magnetic_order": "none"}, "notes_on_the_results": {"notes": ["In 10²¹ V/m², Vzz comes out as +5.12 (asymmetry 0.33) at Pd1 and +3.98 (asymmetry 0.21) at Pd2. That isn't given as a value, since it's what is left of large parts that cancel, on which our codes have disagreed.", "By Löwdin's projections, Bi's p orbital along the axis of Vzz holds 1.12 electrons, and the two across it 0.93 each on average. These counts move charge from anions to cations, so they compare only between sites with like neighbours, and to about 0.03 electron. In our tests an imbalance of under 0.2 electron followed the gradient poorly.", "At Se, a coarser mesh of k-points may change the gradient by up to a quarter, or by 0.04 × 10²¹ V/m² where it is small."]}, "run_times": {"this_property": ["r²SCAN single point with electric field gradients, 2 runs (10 atoms, 800 eV cutoff): 22 s (1,152 k-points) and 1.8 min (2,304 k-points) on 16 vCPUs.", "r²SCAN single point (10 atoms, 500 k-points): 72 s on 4 vCPUs (Intel Xeon).", "Together these used 39 vCPU-minutes."]}}